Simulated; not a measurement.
{"formula": "RbSrVSe4", "space_group": "P2_1/m", "property": "relaxed structure and formation energy", "method": {"name": "r²SCAN+rVV10", "program": "dft"}, "notes": ["A learned potential took the relaxation's first steps, and DFT finished it. No distortion of lower symmetry was looked for, except any that an order of spins or orbitals brings, so the crystal may be unstable against one.", "The hull is built from a list of measured and predicted phases of these elements, in the same method. Most of those were relaxed by a learned potential and then loosely by DFT, which in a few left the potential's cell as it was.", "In our tests the cohesive energies of 22 transition metals missed by 0.4 eV per atom on average, and a compound carries its elements' errors in proportion.", "A label such as Se1 counts that element's sites, in the structure's order.", "Our list of phases has no other structure of this formula, so none was compared.", "The gap in r²SCAN+rVV10 is typically 20 to 30% too narrow, by our tests."], "structure": {"cell": {"a": 6.818, "b": 6.969, "c": 9.398, "beta": 108.89}, "sites": [["Rb", "2e", 0.2076, 0.25, 0.4238], ["Sr", "2e", 0.2735, 0.25, 0.9589], ["V", "2e", 0.6933, 0.25, 0.8067], ["Se", "2e", 0.8766, 0.25, 0.056], ["Se", "2e", 0.8991, 0.25, 0.6599], ["Se", "4f", 0.477, 0.5071, 0.7558]], "relaxed_in": "r²SCAN+rVV10", "before_relaxation": {"source": "a calculated one from the Alexandria database", "space_group": "P2_1/m", "cell": {"a": 7.015, "b": 7.094, "c": 9.584, "beta": 107.87}, "sites": [["Rb", "2e", 0.2215, 0.25, 0.4299], ["Sr", "2e", 0.2693, 0.25, 0.9563], ["V", "2e", 0.7013, 0.25, 0.8155], ["Se", "2e", 0.8814, 0.25, 0.0586], ["Se", "2e", 0.9025, 0.25, 0.6673], ["Se", "4f", 0.4893, 0.5054, 0.7676]]}}, "values": {"formation_energy_eV_per_atom": -1.421, "energy_above_hull_meV_per_atom": 0, "cohesive_energy_eV_per_atom": 4.07, "band_gap_eV": 1.23, "gap_is_direct": false, "least_direct_gap_eV": 1.3, "density_g_per_cm3": 4.24, "volume_Å3_per_atom": 30.18, "magnetic_order": "none", "dimensions_of_bonding": 3, "is_polar": false, "nearest_neighbours_Å": {"V–Se": 2.26, "Sr–Se": 3.12, "Rb–Se": 3.46}, "neighbours": {"Rb": "8 Se at 3.46 to 3.59 Å", "Sr": "8 Se at 3.12 to 3.62 Å and 1 V at 3.59 Å [1 more Se at 3.91 Å]", "V": "4 Se (1 at 2.26 and 3 at 2.27 Å) [VSe₄ tetrahedron, angles 104 to 113°]", "Se1": "1 V at 2.27 Å, 3 Sr (1 at 3.12 and 2 at 3.62 Å) and 1 Rb at 3.46 Å", "Se2": "1 V at 2.26 Å, 1 Sr at 3.13 Å and 3 Rb (1 at 3.52 and 2 at 3.59 Å)", "Se3": "1 V at 2.27 Å, 2 Sr at 3.16 and 3.24 Å and 2 Rb at 3.55 and 3.56 Å"}, "lowest_mixture_of_other_formulas": [{"formula": "Rb3VSe4", "space_group": "Pnma", "share_of_atoms": 0.324, "formation_energy_eV_per_atom": -1.274, "structure_is_from": "Alexandria"}, {"formula": "SrSe", "space_group": "Fm-3m", "share_of_atoms": 0.286, "formation_energy_eV_per_atom": -2.388, "structure_is_from": "the Materials Project"}, {"formula": "V5Se8", "space_group": "C2/m", "share_of_atoms": 0.248, "formation_energy_eV_per_atom": -0.987, "structure_is_from": "the Materials Project"}, {"formula": "Rb3VSe16", "space_group": "Fd-3", "share_of_atoms": 0.143, "formation_energy_eV_per_atom": -0.521, "structure_is_by_analogy": true}], "energy_above_that_mixture_meV_per_atom": -8}, "notes_on_the_results": {"notes": ["Through its 8 Se, Sr shares edges with 4 Sr and 4 V, and corners with 2 Sr. Through its 4 Se, V shares edges with 4 Sr. That count leaves out Rb.", "The formation energy is relative to bcc Rb, fcc Sr (ferromagnetic in r²SCAN+rVV10, unlike the real metal; the moments lower that metal by about 8 meV per Sr atom), bcc V and trigonal Se.", "No moments survive from a start with parallel spins.", "The band gap is indirect, from a point near k = (0.33, 0, 0) to Γ. The least direct gap lies at a point near k = (0.18, 0, 0). Here k is in the reciprocal axes of the conventional cell."], "on_the_method": {"known_error": "On compounds with a large volume per atom in our tests, it missed measured formation enthalpies by 0.06 eV per atom and volumes by 1.7% on average. Its competing phases and elements may have used any of our builds. Put on one zero, their energies agreed within 0.13 meV per atom in nine of ten, but about one magnetic run in fifty ended in another state."}}, "run_times": {"relaxation_and_ground_state": ["The learned potential PET-OMat, first guess at the structure, which DFT may not use (14 atoms): 13 s on 4 vCPUs (AMD EPYC).", "r²SCAN+rVV10 single point (14 atoms, 24 k-points, spin-polarised): 29 s on 4 vCPUs (Intel Xeon).", "r²SCAN+rVV10 single point (14 atoms, 96 k-points): 9 s on 16 vCPUs (Intel Xeon).", "r²SCAN+rVV10 relaxation (14 atoms, 24 k-points, 6 steps): 15 s on 16 vCPUs (Intel Xeon).", "r²SCAN+rVV10 single point with band energies, 3 runs (14 atoms, 24 k-points): from 5 s (bands at 27 k-points) to 20 s (bands at 85 k-points) on 16 vCPUs, summing to 30 s.", "Together these used 17 vCPU-minutes."]}}